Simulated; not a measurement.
{"material": "amorphous Y₂Zr₂O₇ on monolayer WSe₂", "family": "amorphous insulators on monolayer channels", "design": {"channel": "WSe2", "host": "Zr", "guest": "Y", "share": 0.5, "nitrogen": 0}, "what": "one periodic stack of amorphous Y₂Zr₂O₇ and monolayer WSe₂, with two interfaces", "formula": "W12Y22Zr22H8O81Se24", "method": "A stack is periodic, with one perfect trigonal prismatic sheet of 12 formula units between the two faces of a film of the insulator. The film was melted and quenched alone by the learned potential PET-MAD, with every mass set to 25 u, and four hydrogens on each face, which extra anions balance (two H₂O in an oxide). Restraints kept it within 21 Å, the anions apart, and each hydrogen on an anion near its face. That potential, with D3's dispersion, laid the sheet on the film and set the stack's height. Then r²SCAN+rVV10 relaxed its atoms for up to about eight steps at Γ, and r²SCAN at one other k-point lined up the sheet and the film's middle by the potentials at their atoms. The insulator's edges are medians over 6 cells of the glass alone, which PET-MAD quenched and r²SCAN relaxed. They are from PBE0 with 1/ε∞ of exact exchange, in one snapshot of PET-MAD's zero-point and 300 K vibrations. The sheet is cut from the 2H crystal, as r²SCAN+rVV10 relaxes that. Its edges are the free sheet's in HSE06, each moved as spin–orbit coupling moves r²SCAN's. The code is our DFT code, but for the crystal, the spin–orbit shifts and the glass's ε∞, which are VASP's.", "check_against_measurements": {"summary": "This method failed its check, against 20 barriers for holes by photoemission on MoS₂ and WS₂ of one or more layers. A change of insulator was 1.31 eV off (root mean square), where 0.5 was allowed and predicting no change gives 1.28. The values were 1.0 eV off, and the worst, one each of TiO₂ and ZnO, 2.5 eV. Three changes of channel on silica were 0.95 eV off, against 0.57. Six conduction edges by internal photoemission were from 0.4 eV too low to 1.4 eV too high. These figures are from before hydrogen was tethered to the anions in the melt. The channel's gap, which the barrier for electrons subtracts, is unchecked, as are the density, the permittivity and the bonds.", "properties": {}}, "caveats": ["The barriers rest on the dipoles of the film's faces, which the potential and the assumed amount of hydrogen set, and the standard errors leave that out. The potential feels no long-range field, and nothing keeps a film unpolarised. So a stack's barriers are for the film's middle, between faces whose own can differ by 2 eV. An insulator that is grown on a sheet may meet it quite differently, and its screening of the sheet's gap isn't included.", "A stack has a gap if r²SCAN gives it over 0.3 eV at its one k-point. The others are averaged in, and the mean is unsound if they are the majority.", "By our own rule, a cell is partly crystallised if its cations' strongest Bragg peak is over half a perfect crystal's. Glassy ones have 0.15 to 0.4 of it, and some lie between.", "The hybrid's gaps of these glasses can miss those of real films by about 2 eV either way. Silica's is 9.9 eV against a measured 8.9 (Afanas'ev and Stesmans, 2000).", "The quick quench leaves defects in some films, such as molecules of water, or silicon with under four anions."], "this_stack": {"electron_barrier_ev": 1.819, "hole_barrier_ev": 2.145, "r2scan_gap_at_one_k_point_ev": 2.181}, "mean_of_all_stacks": {"electron_barrier_ev": 1.935, "hole_barrier_ev": 2.029, "percent_with_a_gap": 100.0}, "partly_crystallised": false, "strongest_bragg_peak_of_the_cations": 0.451, "closest_pair_across_without_hydrogen": {"atoms": "Se–O", "angstrom": 2.7}, "hydrogens_on_no_anion": 0, "oxygens_with_two_or_more_hydrogens": 0, "quench_ps": 14.7, "structure_from_learned_potential": {"lattice_angstrom": [[11.424, 0.0, 0.0], [-5.712, 9.894, 0.0], [0.0, 0.0, 24.898]], "sites_fractional": [["W", 0.1583, 0.6803, 0.0608], ["Se", 0.8242, 0.3453, 0.9941], ["Se", 0.8247, 0.3464, 0.1276], ["W", 0.3246, 0.0127, 0.061], ["Se", 0.9917, 0.6779, 0.9931], ["Se", 0.9913, 0.6806, 0.1267], ["W", 0.1587, 0.1779, 0.0616], ["Se", 0.8236, 0.8451, 0.9923], ["Se", 0.8259, 0.8482, 0.1236], ["W", 0.3258, 0.5139, 0.0624], ["Se", 0.9933, 0.1791, 0.9945], ["Se", 0.9881, 0.1758, 0.1265], ["W", 0.4905, 0.8466, 0.0607], ["Se", 0.1605, 0.5135, 0.9952], ["Se", 0.1569, 0.513, 0.1279], ["W", 0.4925, 0.3462, 0.0621], ["Se", 0.1598, 0.0141, 0.9934], ["Se", 0.1558, 0.0096, 0.1277], ["W", 0.6575, 0.6797, 0.06], ["Se", 0.3256, 0.3461, 0.9966], ["Se", 0.3245, 0.3455, 0.1289], ["W", 0.8219, 0.0122, 0.0588], ["Se", 0.4899, 0.6787, 0.994], ["Se", 0.4938, 0.6824, 0.1283], ["W", 0.657, 0.1794, 0.0608], ["Se", 0.3245, 0.8466, 0.9937], ["Se", 0.3242, 0.8462, 0.1279], ["W", 0.8252, 0.5129, 0.0606], ["Se", 0.4911, 0.1802, 0.9944], ["Se", 0.4913, 0.1788, 0.1283], ["W", 0.9924, 0.8458, 0.0591], ["Se", 0.6572, 0.5116, 0.994], ["Se", 0.6608, 0.5158, 0.1277], ["W", 0.991, 0.346, 0.061], ["Se", 0.6551, 0.013, 0.9929], ["Se", 0.6582, 0.0132, 0.1268], ["O", 0.7912, 0.1165, 0.7654], ["Y", 0.4647, 0.5044, 0.3481], ["Y", 0.2445, 0.2531, 0.4469], ["Zr", 0.0129, 0.9425, 0.4691], ["O", 0.4898, 0.153, 0.48], ["Zr", 0.2787, 0.7587, 0.3268], ["O", 0.3497, 0.2202, 0.7302], ["O", 0.6802, 0.9898, 0.4454], ["O", 0.0358, 0.3138, 0.2442], ["O", 0.9678, 0.6985, 0.6217], ["Zr", 0.7892, 0.664, 0.4005], ["O", 0.3288, 0.2842, 0.6267], ["O", 0.0927, 0.2097, 0.6713], ["O", 0.3759, 0.3536, 0.5184], ["O", 0.4035, 0.2752, 0.8336], ["O", 0.2331, 0.7864, 0.5967], ["O", 0.7957, 0.1185, 0.5486], ["O", 0.0634, 0.2831, 0.5723], ["Zr", 0.4853, 0.49, 0.8239], ["O", 0.1443, 0.7713, 0.5016], ["O", 0.1845, 0.046, 0.4129], ["O", 0.7577, 0.0038, 0.8698], ["Zr", 0.7531, 0.6092, 0.2686], ["O", 0.8719, 0.5122, 0.4002], ["Zr", 0.126, 0.3783, 0.3241], ["O", 0.6086, 0.3611, 0.6056], ["Y", 0.2866, 0.688, 0.528], ["O", 0.2351, 0.3864, 0.3871], ["O", 0.7577, 0.9139, 0.2286], ["Y", 0.3081, 0.9528, 0.4468], ["O", 0.7009, 0.6272, 0.6538], ["Zr", 0.93, 0.3273, 0.5305], ["Y", 0.1597, 0.4603, 0.8288], ["O", 0.2029, 0.0322, 0.5202], ["O", 0.932, 0.82, 0.5331], ["O", 0.1287, 0.5535, 0.3179], ["Y", 0.1903, 0.1416, 0.7998], ["O", 0.5495, 0.0973, 0.5845], ["O", 0.2955, 0.3837, 0.2862], ["O", 0.395, 0.016, 0.7864], ["O", 0.6119, 0.634, 0.5551], ["Zr", 0.8191, 0.4552, 0.7561], ["O", 0.0927, 0.2585, 0.7941], ["O", 0.3214, 0.4554, 0.8786], ["O", 0.6375, 0.2314, 0.358], ["O", 0.0334, 0.9642, 0.6286], ["Y", 0.0847, 0.5986, 0.6491], ["O", 0.5013, 0.805, 0.6809], ["O", 0.172, 0.4828, 0.6973], ["Y", 0.7748, 0.5788, 0.5727], ["O", 0.82, 0.1531, 0.6602], ["O", 0.2378, 0.7217, 0.41], ["Y", 0.8661, 0.0792, 0.3982], ["O", 0.717, 0.1854, 0.2595], ["Y", 0.8151, 0.2072, 0.8436], ["O", 0.0644, 0.4975, 0.4893], ["O", 0.6212, 0.6669, 0.8529], ["Y", 0.8315, 0.3909, 0.3237], ["O", 0.0024, 0.7771, 0.4214], ["O", 0.5319, 0.8454, 0.7803], ["O", 0.6076, 0.6615, 0.4146], ["O", 0.463, 0.3808, 0.4209], ["O", 0.0168, 0.1239, 0.4654], ["Zr", 0.6981, 0.2488, 0.6405], ["O", 0.113, 0.9735, 0.7348], ["Zr", 0.5175, 0.5328, 0.4849], ["O", 0.8648, 0.7423, 0.3267], ["O", 0.4351, 0.6925, 0.34], ["Zr", 0.5656, 0.0518, 0.3197], ["Zr", 0.1129, 0.8668, 0.5752], ["O", 0.7531, 0.8906, 0.6458], ["O", 0.2325, 0.6736, 0.7983], ["O", 0.4238, 0.5448, 0.653], ["Y", 0.8691, 0.103, 0.2643], ["Y", 0.1629, 0.8204, 0.7738], ["Y", 0.5701, 0.7912, 0.2657], ["O", 0.9491, 0.4065, 0.7915], ["O", 0.2595, 0.778, 0.7001], ["O", 0.5728, 0.6017, 0.2678], ["Y", 0.8861, 0.7989, 0.6906], ["O", 0.6698, 0.506, 0.3486], ["Zr", 0.6234, 0.0726, 0.5049], ["Zr", 0.5762, 0.7179, 0.6198], ["O", 0.687, 0.2945, 0.8161], ["Zr", 0.3571, 0.6828, 0.7382], ["O", 0.4814, 0.8099, 0.5823], ["Zr", 0.4192, 0.9117, 0.6333], ["O", 0.1838, 0.8559, 0.316], ["O", 0.9999, 0.0865, 0.3233], ["O", 0.4388, 0.8864, 0.2716], ["O", 0.0003, 0.3498, 0.8904], ["O", 0.9285, 0.2707, 0.3475], ["O", 0.8862, 0.412, 0.6888], ["Zr", 0.6879, 0.9774, 0.7082], ["Zr", 0.2223, 0.3979, 0.6292], ["Y", 0.5051, 0.7956, 0.421], ["O", 0.7109, 0.5354, 0.4798], ["O", 0.4373, 0.8929, 0.4886], ["Y", 0.5241, 0.4219, 0.6761], ["Zr", 0.6855, 0.8511, 0.8215], ["Y", 0.6375, 0.3379, 0.4314], ["O", 0.1968, 0.5402, 0.5936], ["O", 0.6363, 0.3098, 0.7087], ["O", 0.2965, 0.0253, 0.6245], ["Zr", 0.5086, 0.229, 0.7794], ["O", 0.8669, 0.8872, 0.4116], ["O", 0.7662, 0.2665, 0.4773], ["Y", 0.9782, 0.2821, 0.7234], ["Y", 0.0512, 0.9289, 0.3412], ["O", 0.133, 0.944, 0.8417], ["Y", 0.4128, 0.1991, 0.5604], ["O", 0.602, 0.4618, 0.7688], ["O", 0.5664, 0.0572, 0.6845], ["O", 0.796, 0.4683, 0.2522], ["O", 0.8579, 0.4002, 0.5844], ["O", 0.6918, 0.9831, 0.3278], ["O", 0.4077, 0.6252, 0.4798], ["O", 0.3715, 0.5306, 0.7772], ["Zr", 0.052, 0.6289, 0.4391], ["Y", 0.9227, 0.0799, 0.6038], ["O", 0.4327, 0.9418, 0.3765], ["O", 0.8719, 0.7602, 0.2184], ["Zr", 0.206, 0.1067, 0.6705], ["O", 0.943, 0.6609, 0.7464], ["O", 0.7831, 0.8686, 0.752], ["H", 0.7158, 0.2438, 0.2316], ["H", 0.3074, 0.382, 0.2481], ["H", 0.8434, 0.8288, 0.2215], ["H", 0.0696, 0.3749, 0.2142], ["H", 0.3146, 0.4189, 0.9142], ["H", 0.0206, 0.3164, 0.9226], ["H", 0.1472, 0.938, 0.8796], ["H", 0.4481, 0.9705, 0.7858]]}, "structure_after_r2scan": {"lattice_angstrom": [[11.424, 0.0, 0.0], [-5.712, 9.894, 0.0], [0.0, 0.0, 24.898]], "sites_fractional": [["W", 0.1425, 0.6724, 0.0606], ["Se", 0.8096, 0.3377, 0.9935], ["Se", 0.8098, 0.339, 0.1274], ["W", 0.3098, 0.0056, 0.0609], ["Se", 0.9765, 0.6707, 0.9924], ["Se", 0.9759, 0.673, 0.1273], ["W", 0.1421, 0.1697, 0.0615], ["Se", 0.8081, 0.8372, 0.9911], ["Se", 0.81, 0.8404, 0.1242], ["W", 0.3106, 0.5063, 0.0621], ["Se", 0.9775, 0.1709, 0.9939], ["Se", 0.9719, 0.1675, 0.127], ["W", 0.4761, 0.8393, 0.0605], ["Se", 0.1459, 0.5069, 0.9947], ["Se", 0.1424, 0.5061, 0.1281], ["W", 0.4778, 0.3385, 0.0617], ["Se", 0.1442, 0.0061, 0.9933], ["Se", 0.1403, 0.0016, 0.1279], ["W", 0.6433, 0.672, 0.0597], ["Se", 0.3098, 0.3378, 0.9962], ["Se", 0.3094, 0.3374, 0.1287], ["W", 0.8066, 0.0038, 0.0584], ["Se", 0.4751, 0.6714, 0.9937], ["Se", 0.4791, 0.6746, 0.1284], ["W", 0.6421, 0.1714, 0.0605], ["Se", 0.3093, 0.8392, 0.9935], ["Se", 0.3092, 0.8386, 0.1279], ["W", 0.8103, 0.5057, 0.0602], ["Se", 0.4759, 0.1725, 0.9937], ["Se", 0.4768, 0.1711, 0.1286], ["W", 0.9755, 0.8375, 0.059], ["Se", 0.6421, 0.5039, 0.9933], ["Se", 0.6455, 0.5075, 0.1279], ["W", 0.9767, 0.3384, 0.0607], ["Se", 0.6399, 0.0051, 0.9923], ["Se", 0.6434, 0.0054, 0.1273], ["O", 0.7959, 0.1161, 0.7656], ["Y", 0.4671, 0.5064, 0.349], ["Y", 0.2483, 0.2534, 0.4483], ["Zr", 0.017, 0.9431, 0.4693], ["O", 0.4942, 0.155, 0.4799], ["Zr", 0.2836, 0.7601, 0.3281], ["O", 0.3538, 0.2215, 0.7302], ["O", 0.6839, 0.988, 0.4469], ["O", 0.0349, 0.3178, 0.2458], ["O", 0.9726, 0.6989, 0.6214], ["Zr", 0.7928, 0.665, 0.4005], ["O", 0.3329, 0.2843, 0.6265], ["O", 0.0956, 0.2086, 0.6704], ["O", 0.3814, 0.3557, 0.5193], ["O", 0.4085, 0.2803, 0.8334], ["O", 0.2379, 0.7877, 0.597], ["O", 0.7985, 0.1198, 0.549], ["O", 0.0671, 0.2859, 0.5721], ["Zr", 0.4903, 0.496, 0.8231], ["O", 0.1474, 0.7741, 0.5014], ["O", 0.1868, 0.0463, 0.4137], ["O", 0.7642, 0.0107, 0.8706], ["Zr", 0.7538, 0.6073, 0.2694], ["O", 0.8749, 0.5127, 0.4004], ["Zr", 0.1283, 0.3791, 0.3254], ["O", 0.6115, 0.3619, 0.606], ["Y", 0.2886, 0.689, 0.5277], ["O", 0.2371, 0.3843, 0.3878], ["O", 0.7615, 0.9188, 0.2285], ["Y", 0.3131, 0.9546, 0.4466], ["O", 0.7047, 0.6286, 0.6538], ["Zr", 0.9325, 0.3286, 0.53], ["Y", 0.1644, 0.4635, 0.8266], ["O", 0.2072, 0.0346, 0.5206], ["O", 0.9359, 0.8223, 0.5334], ["O", 0.1287, 0.5542, 0.3218], ["Y", 0.1957, 0.1436, 0.7997], ["O", 0.5533, 0.0986, 0.5843], ["O", 0.3001, 0.3939, 0.2858], ["O", 0.3988, 0.0209, 0.7865], ["O", 0.6191, 0.6385, 0.5545], ["Zr", 0.8241, 0.4568, 0.7548], ["O", 0.0986, 0.2609, 0.793], ["O", 0.3256, 0.4593, 0.8772], ["O", 0.6422, 0.2332, 0.3583], ["O", 0.0388, 0.9652, 0.6282], ["Y", 0.0919, 0.6015, 0.6501], ["O", 0.5094, 0.8076, 0.6812], ["O", 0.1727, 0.4799, 0.6962], ["Y", 0.7796, 0.5805, 0.5726], ["O", 0.8246, 0.1538, 0.6595], ["O", 0.2453, 0.7244, 0.4115], ["Y", 0.869, 0.0809, 0.3999], ["O", 0.7202, 0.1863, 0.2596], ["Y", 0.8213, 0.2126, 0.8428], ["O", 0.0663, 0.5013, 0.49], ["O", 0.6267, 0.6746, 0.851], ["Y", 0.8373, 0.3929, 0.3244], ["O", 0.0036, 0.7762, 0.422], ["O", 0.5358, 0.8529, 0.7812], ["O", 0.6117, 0.6635, 0.415], ["O", 0.4654, 0.3821, 0.4214], ["O", 0.0195, 0.1239, 0.4668], ["Zr", 0.7027, 0.251, 0.6405], ["O", 0.1173, 0.9752, 0.7345], ["Zr", 0.5221, 0.5346, 0.4853], ["O", 0.8689, 0.7419, 0.3264], ["O", 0.4373, 0.6932, 0.3414], ["Zr", 0.5696, 0.0544, 0.3199], ["Zr", 0.1179, 0.8682, 0.5751], ["O", 0.7602, 0.8926, 0.6451], ["O", 0.2368, 0.678, 0.7988], ["O", 0.4288, 0.5454, 0.6509], ["Y", 0.873, 0.1065, 0.2657], ["Y", 0.1661, 0.8233, 0.7738], ["Y", 0.5763, 0.7951, 0.268], ["O", 0.9551, 0.4082, 0.79], ["O", 0.2672, 0.7822, 0.7004], ["O", 0.5759, 0.6045, 0.2692], ["Y", 0.8907, 0.8012, 0.6899], ["O", 0.672, 0.5056, 0.3493], ["Zr", 0.627, 0.0738, 0.5049], ["Zr", 0.5814, 0.7198, 0.6194], ["O", 0.6936, 0.2989, 0.8151], ["Zr", 0.3687, 0.6952, 0.7405], ["O", 0.4852, 0.811, 0.5825], ["Zr", 0.4241, 0.9146, 0.6328], ["O", 0.1893, 0.859, 0.3195], ["O", 0.006, 0.0913, 0.3241], ["O", 0.4422, 0.8862, 0.2725], ["O", 0.0068, 0.3541, 0.8891], ["O", 0.9309, 0.2707, 0.3486], ["O", 0.8897, 0.4119, 0.6877], ["Zr", 0.695, 0.981, 0.7068], ["Zr", 0.2258, 0.3997, 0.6289], ["Y", 0.5075, 0.7962, 0.4221], ["O", 0.7149, 0.5369, 0.4796], ["O", 0.4406, 0.8943, 0.4893], ["Y", 0.5276, 0.4237, 0.6759], ["Zr", 0.6927, 0.8598, 0.8212], ["Y", 0.6412, 0.3396, 0.4312], ["O", 0.201, 0.5425, 0.5936], ["O", 0.641, 0.3119, 0.7087], ["O", 0.3018, 0.0262, 0.6245], ["Zr", 0.5137, 0.234, 0.7795], ["O", 0.8732, 0.89, 0.4105], ["O", 0.7715, 0.2662, 0.4758], ["Y", 0.9834, 0.2826, 0.7224], ["Y", 0.0536, 0.931, 0.3417], ["O", 0.1356, 0.9447, 0.8413], ["Y", 0.417, 0.1999, 0.5605], ["O", 0.6042, 0.4637, 0.7682], ["O", 0.5718, 0.0597, 0.6843], ["O", 0.7952, 0.4656, 0.2526], ["O", 0.8585, 0.4, 0.5835], ["O", 0.696, 0.9855, 0.3287], ["O", 0.4105, 0.6248, 0.4804], ["O", 0.3778, 0.5365, 0.7755], ["Zr", 0.0563, 0.6305, 0.4382], ["Y", 0.9282, 0.081, 0.6022], ["O", 0.4383, 0.9431, 0.377], ["O", 0.8664, 0.7556, 0.217], ["Zr", 0.2103, 0.1084, 0.6699], ["O", 0.9489, 0.6623, 0.745], ["O", 0.7858, 0.8702, 0.7511], ["H", 0.7232, 0.2533, 0.2349], ["H", 0.3164, 0.3981, 0.2478], ["H", 0.8422, 0.8273, 0.221], ["H", 0.0729, 0.376, 0.2152], ["H", 0.3131, 0.4115, 0.9106], ["H", 0.0272, 0.319, 0.9207], ["H", 0.1478, 0.9368, 0.8791], ["H", 0.4531, 0.9766, 0.7878]]}, "definitions": "The barrier for holes is the channel's valence edge less the insulator's, and that for electrons is the insulator's conduction edge less the channel's. By our own rule, the glass's valence edge passes over one filled level for every 20 anions, which in oxides usually puts it 0.2 to 0.7 eV under the highest, and with nitrogen can put it further. Its conduction edge passes over up to as many empty levels that are spread over fewer than ten atoms.", "run_times": ["r²SCAN and HSE06 on the channel in our DFT code, 2 runs (3 to 12 atoms): 24 to 45 s each on 16 vCPUs (AMD EPYC, Intel Xeon).", "melt, quench and vibrations of the glass with PET-MAD, 6 runs (99 atoms): 1,968 to 2,516 s each on 4 vCPUs (AMD EPYC).", "r²SCAN relaxation of the glass in our DFT code, 6 runs (99 atoms): 97 to 996 s each on 16 vCPUs (AMD EPYC, Intel Xeon).", "levels of the glass in our DFT code, once with HSE06 and twice with dielectric-dependent PBE0, 6 runs (99 atoms): 216 to 471 s each on 16 vCPUs (AMD EPYC, Intel Xeon).", "melt and quench of the film with PET-MAD, 16 runs (133 atoms): 1,495 to 4,224 s each on 4 vCPUs (AMD EPYC).", "relaxation of the sheet on the film with PET-MAD and D3, 16 runs (169 atoms): 485 to 996 s each on 4 vCPUs (AMD EPYC).", "r²SCAN+rVV10 relaxation of the stack in our DFT code, 16 runs (169 atoms): 69 to 184 s each on 16 vCPUs (AMD EPYC, Intel Xeon)."]}